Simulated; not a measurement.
{"formula": "C22H34Co2N2O20", "space_group": "P-1", "property": "relaxed structure and formation energy", "method": {"name": "r²SCAN+rVV10", "program": "dft", "known_error": "On molecular and organic crystals with hydrogen in our tests, none with a Hubbard U, it put 14 formation energies 0.1 eV per atom below their measured enthalpies, and made volumes 5% too small, on average. Its competing phases and elements may have used any of our builds. Put on one zero, their energies agreed within 0.13 meV per atom in nine of ten, but about one magnetic run in fifty ended in another state."}, "notes": ["The hull is built from a list of measured and predicted phases of these elements, in the same method. Most of those were relaxed by a learned potential and then loosely by DFT, which in a few left the potential's cell as it was.", "The formula unit of a net moment is CoC₁₁O₁₀NH₁₇.", "In our tests the cohesive energies of 22 transition metals missed by 0.4 eV per atom on average, and a compound carries its elements' errors in proportion.", "The formation energy leaves out zero-point energy, which matters with so much hydrogen, and in our tests those of compounds rich in N–H bonds lay 0.06 to 0.19 eV per atom below their measured enthalpies.", "An organic compound can lie far above the hull and still keep, since its bonds change only over high barriers.", "The groups are judged by their atoms' distances, and leave out bonds to metals.", "A label such as H1 counts that element's sites, in the structure's order.", "The formation energy is relative to N₂ molecules, H₂ molecules, ferromagnetic fcc Co (lower in r²SCAN+rVV10 than its usual form), graphite and O₂ molecules.", "Our list of phases has no other structure of this formula, so none was compared.", "Without a U, the gap in r²SCAN+rVV10 of a compound with moments on an open d shell can be several times too narrow.", "r²SCAN+rVV10 can choose the wrong magnetic order, or give one to a crystal that really has none."], "caution": "Some of these results are doubtful; see the notes after them.", "structure": {"cell": {"a": 6.998, "b": 10.378, "c": 10.466, "alpha": 111.11, "beta": 102.1, "gamma": 89.98}, "sites": [["N", "2i", 0.0184, 0.1439, 0.5186], ["H", "2i", 0.0413, 0.7739, 0.506], ["H", "2i", 0.0893, 0.9916, 0.6898], ["H", "2i", 0.0864, 0.3338, 0.8249], ["H", "2i", 0.1343, 0.8269, 0.3207], ["H", "2i", 0.1559, 0.1791, 0.5886], ["H", "2i", 0.1573, 0.0761, 0.349], ["H", "2i", 0.1616, 0.2959, 0.3073], ["H", "2i", 0.2636, 0.9329, 0.493], ["H", "2i", 0.2649, 0.8332, 0.9059], ["H", "2i", 0.2675, 0.681, 0.6481], ["H", "2i", 0.2917, 0.334, 0.4647], ["H", "2i", 0.3188, 0.977, 0.899], ["H", "2i", 0.3245, 0.6509, 0.4972], ["H", "2i", 0.3291, 0.4446, 0.2653], ["H", "2i", 0.4107, 0.7252, 0.0619], ["H", "2i", 0.4278, 0.9748, 0.1335], ["H", "2i", 0.4378, 0.0901, 0.7691], ["Co", "1a", 0, 0, 0], ["Co", "1g", 0, 0.5, 0.5], ["C", "2i", 0.0493, 0.0341, 0.388], ["C", "2i", 0.1215, 0.9086, 0.4184], ["C", "2i", 0.1197, 0.2358, 0.0307], ["C", "2i", 0.1671, 0.4073, 0.9241], ["C", "2i", 0.1978, 0.3737, 0.0435], ["C", "2i", 0.2081, 0.5656, 0.7992], ["C", "2i", 0.2402, 0.5345, 0.9305], ["C", "2i", 0.3017, 0.4694, 0.1715], ["C", "2i", 0.347, 0.6285, 0.058], ["C", "2i", 0.3774, 0.5969, 0.1791], ["C", "2i", 0.4938, 0.3081, 0.6855], ["O", "2i", 0.0245, 0.1521, 0.913], ["O", "2i", 0.1078, 0.4756, 0.6884], ["O", "2i", 0.148, 0.1988, 0.1363], ["O", "2i", 0.163, 0.3419, 0.4078], ["O", "2i", 0.2155, 0.66, 0.5458], ["O", "2i", 0.2598, 0.9348, 0.9551], ["O", "2i", 0.2844, 0.679, 0.8056], ["O", "2i", 0.3889, 0.2104, 0.688], ["O", "2i", 0.4495, 0.0089, 0.7965], ["O", "2i", 0.4924, 0.3337, 0.5761]], "relaxed_in": "r²SCAN+rVV10", "before_relaxation": {"source": "a measured one from the Crystallography Open Database", "space_group": "P-1", "cell": {"a": 7.144, "b": 10.531, "c": 10.538, "alpha": 110.75, "beta": 102.52, "gamma": 91.35}, "sites": [["N", "2i", 0.0259, 0.1422, 0.5211], ["H", "2i", 0.0165, 0.7857, 0.499], ["H", "2i", 0.0621, 0.9892, 0.6802], ["H", "2i", 0.0936, 0.3428, 0.8398], ["H", "2i", 0.1297, 0.8409, 0.3348], ["H", "2i", 0.1388, 0.1709, 0.5857], ["H", "2i", 0.155, 0.0709, 0.3599], ["H", "2i", 0.1686, 0.3175, 0.326], ["H", "2i", 0.2421, 0.9337, 0.487], ["H", "2i", 0.2522, 0.8504, 0.91], ["H", "2i", 0.2622, 0.6769, 0.6326], ["H", "2i", 0.2771, 0.3528, 0.461], ["H", "2i", 0.3036, 0.978, 0.9133], ["H", "2i", 0.3049, 0.6501, 0.5054], ["H", "2i", 0.3277, 0.4459, 0.2496], ["H", "2i", 0.3963, 0.7084, 0.0614], ["H", "2i", 0.4486, 0.9934, 0.1558], ["H", "2i", 0.4503, 0.0576, 0.7435], ["Co", "1a", 0, 0, 0], ["Co", "1g", 0, 0.5, 0.5], ["C", "2i", 0.0565, 0.0353, 0.3927], ["C", "2i", 0.1171, 0.9111, 0.4209], ["C", "2i", 0.1223, 0.2339, 0.0306], ["C", "2i", 0.1654, 0.4058, 0.9244], ["C", "2i", 0.1986, 0.372, 0.0422], ["C", "2i", 0.203, 0.5652, 0.8004], ["C", "2i", 0.2369, 0.5315, 0.9298], ["C", "2i", 0.3053, 0.4673, 0.1696], ["C", "2i", 0.3451, 0.6244, 0.0569], ["C", "2i", 0.3778, 0.5939, 0.1769], ["C", "2i", 0.4946, 0.3086, 0.6862], ["O", "2i", 0.0267, 0.1506, 0.9138], ["O", "2i", 0.106, 0.4742, 0.6882], ["O", "2i", 0.1519, 0.1995, 0.1363], ["O", "2i", 0.1637, 0.346, 0.4113], ["O", "2i", 0.2139, 0.6639, 0.5473], ["O", "2i", 0.2534, 0.9354, 0.9549], ["O", "2i", 0.2732, 0.6785, 0.8085], ["O", "2i", 0.3945, 0.2102, 0.6889], ["O", "2i", 0.4461, 0.0031, 0.7864], ["O", "2i", 0.4942, 0.3329, 0.5777]]}}, "values": {"formation_energy_eV_per_atom": -0.675, "energy_above_hull_meV_per_atom": 109, "cohesive_energy_eV_per_atom": 4.74, "band_gap_eV": 1.69, "gap_is_direct": true, "least_direct_gap_eV": 1.69, "density_g_per_cm3": 1.84, "volume_Å3_per_atom": 8.64, "magnetic_order": "ferromagnetic", "kind_of_order_is_decided_in_this_method": false, "net_moment_μB_per_formula_unit": 3.0, "covalent_groups_of_non_metals_per_formula_unit": {"C4H12N2": 1, "C9H3O6": 2, "H2O": 8}, "dimensions_of_bonding": 1, "is_polar": false, "nearest_neighbours_Å": {"H–O": 0.97, "N–H": 1.04, "H–C": 1.08, "C–O": 1.26, "C–C": 1.39, "Co–O": 2.03}, "neighbours": {"N": "2 H at 1.04 and 1.05 Å (109° apart) and 2 C at 1.49 Å (C–N–C 111°)", "H1": "1 N at 1.04 Å, facing 1 O at 1.79 Å (N–H···O 161°)", "H2, H3, H4, H6, H8, H14 and H15": "1 C at 1.08 to 1.09 Å", "H5": "1 N at 1.05 Å, facing 1 O at 1.70 Å (N–H···O 171°)", "H7, H9, H10, H11, H12, H13 and H17": "1 O at 0.98 to 1.00 Å, facing 1 O at 1.59 to 1.74 Å (O–H···O 160 to 173°)", "H16": "1 O at 0.97 Å, facing 1 O at 1.89 Å (O–H···O 158°)", "Co1 and Co2": "6 O at 2.03 to 2.15 Å", "C1 and C2": "2 H at 1.09 Å (109° apart), 1 N at 1.49 Å and 1 C at 1.51 Å (N–C–C 110 to 111°)", "C3, C6 and C11": "2 O at 1.26 to 1.27 Å (119 to 124° apart) and 1 C at 1.48 to 1.50 Å", "C4, C8 and C9": "1 H at 1.08 Å and 2 C at 1.39 to 1.40 Å (C–C–C 120 to 121°)", "C5, C7 and C10": "3 C at 1.39 to 1.50 Å", "O1, O2 and O3": "1 C at 1.26 to 1.27 Å and 1 Co at 2.06 to 2.15 Å (C–O–Co 89 to 127°)", "O4, O5 and O6": "2 H at 0.98 to 1.00 Å (104 to 110° apart) and 1 Co at 2.03 to 2.09 Å", "O7, O8 and O10": "1 C at 1.26 to 1.27 Å", "O9": "2 H at 0.97 and 0.98 Å (107° apart)"}, "lowest_mixture_of_other_formulas": [{"formula": "H2O", "space_group": "R-3", "share_of_atoms": 0.45, "formation_energy_eV_per_atom": -1.067, "structure_is_from": "the Materials Project"}, {"formula": "C", "share_of_atoms": 0.254}, {"formula": "(NH4)4(CO3)(HCO3)2·H2O", "space_group": "Fmm2", "share_of_atoms": 0.154, "formation_energy_eV_per_atom": -0.915, "structure_is_from": "the Materials Project"}, {"formula": "NH4HCO3", "space_group": "Pccn", "share_of_atoms": 0.083, "formation_energy_eV_per_atom": -0.965, "structure_is_from": "the Materials Project"}, {"formula": "Co3O4", "space_group": "Fd-3m", "share_of_atoms": 0.058, "formation_energy_eV_per_atom": -1.409, "structure_is_from": "the Materials Project"}], "energy_above_that_mixture_meV_per_atom": 109}, "measured": ["Measured at an unlisted temperature: a = 7.144 Å, b = 10.531 Å, c = 10.538 Å, α = 110.75°, β = 102.52° and γ = 91.35° (Wei et al., Acta Crystallographica E, 2006; COD 2207744). The relaxed volume is 4.0% smaller. In the measured cell, the relaxed fractional coordinates put every atom but H within 0.10 Å of its measured place, and every H within 0.38 Å. A measured place of H is often rough, above all where it was found with X-rays, which hardly see H and put it too near the atom that it is bonded to."], "notes_on_the_results": {"notes": ["DFT reaches this structure both by itself and after a learned potential has taken the relaxation's first steps. No distortion of lower symmetry was looked for, except any that an order of spins or orbitals brings, so the crystal may be unstable against one.", "Another state ties with parallel spins, which are shown by convention.", "The lowest orders that were compared lie within 1 meV per magnetic atom of each other, so in this method the crystal would order only below about 10 K, if at all, unless other pairs of spins couple more strongly.", "The strongest bonds, judged by their lengths, form chains and separate C₄H₁₂N₂ and H₂O groups, and the shortest contact between those is H–O at 1.59 Å. That joins two of one kind of part, and not parts of different kinds. Between atoms other than H it is O–O at 2.58 Å.", "The magnetic order is undecided, since the lowest states are too close to rank with confidence.", "The band gap is direct, at the zone-boundary point k = (0, 0.5, −0.5). Both edges of the gap belong to the minority spin. The conduction bands are as low at the zone-boundary point k = (0, 0.5, 0), to within 0.01 eV. Here k is in the reciprocal axes of the conventional cell."]}, "run_times": {"relaxation_and_ground_state": ["The learned potential PET-OMat, first guess at the structure, which DFT may not use (80 atoms): 44 s on 4 vCPUs (AMD EPYC).", "r²SCAN+rVV10 single point, 15 runs: from 9 s (80 atoms, 18 k-points, light settings) to 48 s (160 atoms, 9 k-points, spin-polarised, light settings) on 16 vCPUs (AMD EPYC), summing to 7.5 min.", "r²SCAN+rVV10 relaxation, 7 runs (spin-polarised): from 30 s (80 atoms, 18 k-points, 2 steps) to 2.8 min (160 atoms, 36 k-points, 2 steps) on 16 vCPUs (AMD EPYC), summing to 9.4 min.", "r²SCAN+rVV10 single point with band energies, 2 runs (80 atoms, 72 k-points, spin-polarised): 1.7 min (bands at 22 k-points) and 2.5 min (bands at 67 k-points) on 16 vCPUs (AMD EPYC).", "Together these used 5.7 vCPU-hours."]}}